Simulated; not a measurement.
{"formula": "Li2SnI6", "space_group": "P-31m", "property": "refractive index and optical absorption", "method": {"name": "r²SCAN with spin–orbit coupling, by independent particles, with the shift that would give HSE06's gap without the coupling, and without excitons, local fields or phonons", "program": "dft", "known_error": "In our tests it missed 15 measured gaps of compounds of Tl, Pb or Bi by 0.4 eV on average, mostly too low, and eight refractive indices were 4% too high."}, "notes": ["Each transition is smeared by 0.1 eV, which limits how well an onset is placed.", "Local fields would lower the index and the absorption most for light polarised perpendicular to its layers. In our tests on four layered semiconductors, that index less the one within the layers was 0.2 to 0.6 too high, so a large birefringence may be half the real one, and a small one many times too small or of the wrong sign.", "The onsets share the error of HSE06's gap. In our tests on 31 oxides and halides of Zn, Cd, Ga, In, Ge, Sn or Sb, HSE06's gap was nearly always narrower than the measured one, by 0.55 eV on average.", "The remaining notes are on the crystal's structure and ground state.", "With spin–orbit coupling a gap in r²SCAN+rVV10 is usually too narrow, so it needn't be nearer the real one than the gap without."], "caution": "The crystal's structure or ground state is in some doubt; see the notes after the results.", "values": {"refractive_index_at_long_wavelengths": 2.33, "electronic_permittivity": 5.42, "refractive_index_at_589_nm": 2.44, "refractive_index_at_589_nm_by_polarisation": {"across c": 2.49, "along c": 2.34}, "birefringence_at_long_wavelengths": 0.096, "birefringence_at_589_nm": 0.149, "abbe_number": null, "onset_of_direct_absorption_at_1_per_μm_eV": 1.29, "onset_above_band_gap_eV": 0.09, "onset_of_direct_absorption_at_10_per_μm_eV": 2.46, "direct_absorption_at_589_nm_per_μm": 8.5, "efficiency_of_an_ideal_solar_cell_0.5_μm_thick_by_direct_absorption_percent": 29.5}, "structure": {"cell": {"a": 7.207, "c": 6.916}, "sites": [["Li", "2c", "1/3", "2/3", 0], ["Sn", "1a", 0, 0, 0], ["I", "6k", 0.3259, 0, 0.2422]], "relaxed_in": "r²SCAN+rVV10", "starting_structure": "a calculated one, made by putting other elements into a structure from the Materials Project or the Crystallography Open Database and relaxing it with the learned potential PET-OMat"}, "ground_state": {"method": "r²SCAN+rVV10", "program": "dft", "energy_above_hull_meV_per_atom": 7, "magnetic_order": "none"}, "notes_on_the_results": {"notes": ["Every transition is moved up by 0.50 eV, which without the coupling would make the least direct gap 1.53 eV, as in HSE06. The coupling narrows r²SCAN's least direct gap by 0.26 eV, to 0.77 eV, which the shift makes 1.27 eV. It narrows r²SCAN's band gap by 0.20 eV, and the same change turns the 1.40 eV in HSE06 into 1.20 eV.", "The polarisations' onsets lie close together: their spread, from where one reaches 1 per μm to where all do, is 0.01 eV.", "Up to 8 eV, the mean ε₂, smoothed by 0.1 eV, has peaks of 2.6 at 3.0 eV and 6.2 at 5.9 eV.", "Light of 589 nm lies above the direct gap, so the index there is the real part of a complex one, which we haven't tested and which can change fast with the wavelength. The mean index doesn't rise from 656 nm to 486, where it is 2.47 and 2.39, so it has no Abbe number.", "Sunlight (AM1.5G) offers 40.0 mA/cm² above the band gap of 1.20 eV, of which a film 500 nm thick on a mirror, with no reflection at its front, absorbs 35.5 by direct transitions. With only the radiative loss of a perfect absorber with that gap, a film's efficiency would be 29.5%.", "Without the coupling, by the same functional and shift, absorption would reach 1 per μm at 1.55 eV, which is 0.15 eV above its band gap of 1.40 eV; at 589 nm the absorption would be 5.8 per μm and the index 2.54; a film's efficiency would be 27.2%.", "The remaining notes are on the crystal's structure and ground state.", "At its size, the gap in r²SCAN+rVV10 is typically 20 to 40% too narrow, by our tests, and can be under half the real one."]}, "run_times": {"this_property": ["r²SCAN single point, 2 runs (9 atoms): 9 s (4×4×4 k-mesh) and 10 s (150 k-points) on 4 vCPUs (Intel Xeon).", "r²SCAN single point with band energies, 3 runs (9 atoms, 4×4×4 k-mesh): from 8 s (bands at 12 k-points) to 23 s (bands at 34 k-points) on 4 vCPUs (Intel Xeon), summing to 45 s.", "HSE06 single point with band energies (9 atoms, 4×4×4 k-mesh, bands at 4 k-points): 36 s on 16 vCPUs (AMD EPYC).", "r²SCAN+SOC single point with band energies (9 atoms, 4×4×4 k-mesh, with a search for the band edges over many further k-points): 10 s on 16 vCPUs (AMD EPYC).", "r²SCAN+SOC single point with independent-particle optics (9 atoms, 5×5×5 k-mesh, 15×15×15 k-mesh for the optics, 230 bands): 5.9 min on 16 vCPUs (Intel Xeon).", "r²SCAN single point with independent-particle optics (9 atoms, 5×5×5 k-mesh, 15×15×15 k-mesh for the optics, 115 bands): 74 s on 16 vCPUs (Intel Xeon).", "r²SCAN single point with independent-particle optics (9 atoms, 4×4×4 k-mesh, 115 bands, k·p interpolation between the k-points): 80 s on 4 vCPUs (Intel Xeon).", "Together these used 2.3 vCPU-hours."]}}